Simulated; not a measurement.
{"formula": "Ac3I2O10", "space_group": "I4/mmm", "property": "electric field gradients and quadrupole couplings", "method": {"name": "r²SCAN", "program": "dft", "known_error": "In our tests on 74 crystals, none a known magnet or with a U, 83 quadrupole couplings lay typically 10% from the measured ones, but small ones can be far off, and in four salts with nearly degenerate d orbitals Fe's Mössbauer splittings were mostly 1.6 to 3 times too large."}, "notes": ["The gradients are for atoms at rest. Vzz is the tensor's principal value of largest size. A coupling is the size of eQVzz/h, for the isotope's tabulated quadrupole moment Q (Stone, IAEA, INDC(NDS)-0833, 2021). A site's number counts its element's sites in the structure's order.", "Spin–orbit coupling is left out, which can move the gradients at and beside I. In our tests it moved some heavy elements' by next to nothing, and Bi's in Bi₂Se₃ by over half.", "We haven't compared a gradient at Ac1 and Ac2 with measurement, so the known error doesn't cover it.", "The gradients are those of the magnetic state, whose order, uneven filling of the orbitals or slight distortion can give a site a gradient or an asymmetry that the structure's symmetry forbids. Where it makes a site's atoms differ, the largest is given. An NQR line leaves out the hyperfine field of that order, which would split it.", "The remaining notes are on the crystal's structure and ground state.", "Without a U, r²SCAN can turn an insulating oxide or halide with moments into a metal.", "r²SCAN can give a metal moments that are too large, or that the real one lacks, and can choose the wrong order."], "caution": "The crystal's structure or ground state is in some doubt; see the notes after the results.", "structure": {"cell": {"a": 5.729, "c": 13.961}, "sites": [["Ac", "2a", 0, 0, 0], ["Ac", "4d", 0, 0.5, 0.25], ["I", "4e", 0, 0, 0.3923], ["O", "4e", 0, 0, 0.2584], ["O", "16m", 0.2409, 0.2409, 0.3817]], "relaxed_in": "r²SCAN", "starting_structure": "a guess, made by putting other elements into another crystal's structure, and relaxing or resizing it with learned potentials"}, "values": {"sites": {"Ac1": {"Vzz_1e21_V_per_m2": -6.57, "asymmetry": 0.0}, "Ac2": {"Vzz_1e21_V_per_m2": -10.9, "asymmetry": 0.0}, "I": {"Vzz_1e21_V_per_m2": -36.1, "asymmetry": 0.0, "Vzz_axis": "along c (towards a neighbouring O)", "isotope": "127I", "quadrupole_coupling_size_MHz": 601, "highest_NQR_line_MHz": 180}, "O1": {"Vzz_1e21_V_per_m2": 12.9, "asymmetry": 0.0, "isotope": "17O", "quadrupole_coupling_size_MHz": 8.0, "highest_NQR_line_MHz": 2.4}, "O2": {"Vzz_1e21_V_per_m2": 10.7, "asymmetry": 0.13, "isotope": "17O", "quadrupole_coupling_size_MHz": 6.61, "highest_NQR_line_MHz": 1.98}}}, "ground_state": {"method": "r²SCAN", "program": "dft", "energy_above_hull_meV_per_atom": 0, "magnetic_order": "ferromagnetic", "kind_of_order_is_decided_in_this_method": false}, "notes_on_the_results": {"notes": ["By Löwdin's projections, I's p orbital along the axis of Vzz holds 1.12 electrons, and the two across it 0.85 each on average. These counts move charge from anions to cations, so they compare only between sites with like neighbours, and to about 0.03 electron. In our tests such counts followed large changes of a gradient, but not always those of about 10%.", "At Ac1, Ac2, O1 and O2, a coarser mesh of k-points may change the gradient by up to a quarter, or by 0.04 × 10²¹ V/m² where it is small.", "The remaining notes are on the crystal's structure and ground state.", "The crystal's relaxation began in space group C2/m with 15 atoms in the primitive cell, and ended within 0.03 Å of the higher symmetry of space group I4/mmm.", "The magnetic order is undecided, since no order with opposed spins was tried."]}, "run_times": {"this_property": ["r²SCAN single point with electric field gradients, 2 runs (15 atoms, spin-polarised): 41 s (384 k-points) and 2.6 min (864 k-points) on 16 vCPUs.", "r²SCAN single point (15 atoms, 384 k-points, spin-polarised): 52 s on 16 vCPUs (AMD EPYC).", "Together these used 66 vCPU-minutes."]}}